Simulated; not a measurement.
{"formula": "Y2Ir5InSi2", "space_group": "P4/mbm", "property": "orbital make-up of the electronic states", "method": {"name": "r²SCAN, with Löwdin's projections of the states", "program": "our DFT code", "known_error": "In our tests on 61 crystals, our DFT code and VASP agreed within 0.05 eV on a centre and 1 point on a share nine times in ten, but another choice of orbitals often changes a share by 10 to 60% of itself, and typically moves a centre by 0.1 eV, or by 0.3 for an early metal's d and 0.7 for a metal's p."}, "notes": ["Our DFT code projects the states on free atoms' orbitals, made orthogonal by Löwdin's method, and our own script averages over energy, so counts and shares are approximate.", "A shell's centre is the mean energy of the middle 80% of its filled states, over all its element's atoms, and its marks are the means around their 10% and 90% points. Its count includes its share of the bonds, so a formally empty shell has one too.", "Energies are from the Fermi level, and states are counted down to −12 eV, or −17 for Y 4d, In 5s, In 5p and Si 3p. A shell may have gaps between its marks, so its centre is a mean and needn't be a level. Weight in a distant band can pull a mark far out, and the centre too.", "Densities of states are of both spins, and are converged to about 5%, except beside narrow peaks and in dips. Those at the Fermi level are averaged over about 0.1 eV, so beside a steep edge they take in its tail.", "The rest of the states lies in shells that aren't named, such as most elements' outer s, or in no orbital, as between the atoms. Most metals' empty p shells aren't projected on, so their neighbours' counts and shares take in part of that weight.", "The d shell of Y is wide enough to take in part of the neighbours' states, so its weight in the filled states and at the Fermi level can be too high.", "These states are calculated without spin–orbit coupling, which would split In 5p and Ir 5d."], "structure": {"cell": {"a": 9.736, "c": 3.536}, "sites": [["Y", "4g", 0.1762, 0.6762, 0], ["Ir", "2c", 0, 0.5, 0.5], ["Ir", "8j", 0.0687, 0.2181, 0.5], ["In", "2a", 0, 0, 0], ["Si", "4g", 0.378, 0.878, 0]], "relaxed_in": "r²SCAN", "starting_structure": "a calculated one from the Alexandria database"}, "values": {"filled_shells": {"Y 4d": {"electrons_per_atom": 2.1, "centre_eV": -3.44, "lower_mark_eV": -7.5, "upper_mark_eV": -0.9}, "Ir 5d": {"electrons_per_atom": 8.1, "centre_eV": -3.2, "lower_mark_eV": -5.7, "upper_mark_eV": -1.4}, "In 5s": {"electrons_per_atom": 1.1, "centre_eV": -6.74, "lower_mark_eV": -8.3, "upper_mark_eV": -3.6}, "In 5p": {"electrons_per_atom": 2.3, "centre_eV": -3.61, "lower_mark_eV": -7.0, "upper_mark_eV": -1.1}, "Si 3p": {"electrons_per_atom": 2.7, "centre_eV": -5.17, "lower_mark_eV": -7.5, "upper_mark_eV": -1.9}}, "states_at_the_fermi_level_per_eV_per_atom": 0.29, "mean_states_per_eV_per_atom_in_ranges_from_the_fermi_level": {"−1.5 to 0 eV": 0.47, "−0.3 to 0 eV": 0.28, "0 to 0.3 eV": 0.27, "0 to 1.5 eV": 0.43}, "shares_at_the_fermi_level_percent": {"Ir 5d": 37, "Y 4d": 20, "Si 3p": 8, "In 5p": 4, "In 5s": 2, "the rest": 29}, "states_at_the_fermi_level_per_eV_per_atom_of_its_element": {"Y 4d": 0.3, "Ir 5d": 0.22, "In 5s": 0.053, "In 5p": 0.11, "Si 3p": 0.11}}, "ground_state": {"method": "r²SCAN", "program": "our DFT code", "energy_above_hull_meV_per_atom": 52, "magnetic_order": "none"}, "notes_on_the_results": {"notes": ["Within 1.5 eV of the Fermi level the density of states, per eV and atom and averaged over about 0.1 eV, is highest (1.04) at the lower end of that range. Within 1.5 eV of the Fermi level it is lowest (0.19) at −0.40 eV."]}, "run_times": {"this_property": ["Our DFT code, r²SCAN single point with density of states (20 atoms, 160 k-points, 931-point k-mesh for the density of states): 68 s on 16 vCPUs (Intel Xeon)."]}}